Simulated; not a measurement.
{"property": "adsorption energy", "adsorbate": "AlEt3", "adsorbate_name": "triethylaluminium", "adsorbate_formula": "C6H15Al", "surface": "a free monolayer of MoS₂", "series": ["Adsorption of compounds of Al on a free monolayer of MoS₂, changing the ligands", "Adsorption of AlEt3 on layered materials, changing the material"], "definition": "The energy of the slab with one adsorbate, less those of the relaxed clean slab and the free adsorbate, so that a negative one means binding. It has no zero-point, thermal or spin–orbit term.", "method": "Plane-wave PAW DFT, with a dipole correction and Gaussian smearing of 0.01 eV, extrapolated to none. r²SCAN+rVV10 relaxed the slabs at a cutoff of 570 eV with a shifted 2×2 mesh. rev-vdW-DF2, RPBE-D3, HSE06-D3 and ωB97M-V are self-consistent single points on those structures, at 510 eV (570 for ωB97M-V). D3 is the dftd3 library's, with zero damping for RPBE and Becke–Johnson damping for HSE06. The free adsorbate is in a box, at Γ, relaxed from a conformer that the learned potential OrbMol chose. The DFT code's cutoffs are the middle of a smooth edge, and its single points have its search for lower electronic states. The slab's runs have no spin, and that with the adsorbate was tested for a magnetic state.", "slab": "The sheet has the bulk crystal's lattice, and one atom is held so that it can't drift. Its cell has 32 S and 16 Mo, and one adsorbate on one side, which is 0.72 per nm².", "search": "The learned potential PET-MAD with D3 and another learned potential proposed poses from 240 starts and 48 further moves. DFT took a few steps in 10 trials, and went on to relax 4. The search was for the whole molecule, and didn't look for its reactions, whose products may lie much lower. Starts were put in contact, so a barrier may lie between the gas and a structure here.", "known_errors": "Against 9 measured energies of hydrocarbons, N₂ and CO on graphite or graphene, r²SCAN+rVV10 passed our check. It missed them by 0.01 eV on average (3% of their mean), and changes between like cases by 0.02 eV (7%). The other methods' errors in the energies were 6% in rev-vdW-DF2 and 6% in RPBE-D3. None of those adsorbates had Al, so this case counts as unchecked. In 76 adsorptions of molecules on silicon and, less often, its oxide and nitride, mostly weak ones, the mean differences from our values corrected to CCSD(T) were 8% (0.05 eV) for r²SCAN+rVV10, 10% for rev-vdW-DF2, 12% for ωB97M-V, 15% for RPBE-D3 and 17% for HSE06-D3. In 70 random cases, two searches that were at least as thorough as this one differed by over 0.05 eV in five (by up to 1.2 eV, or about 50%), and in a sixth only one of them found a minimum with the molecule whole. So a lower structure is missed in a few per cent or more. In 25 cases, 1.3 to 2 times the area moved the energy by 0.02 eV on average (1%), and 0.19 at most. In 27 cases on nine crystalline faces, a slab half as thick again moved it by 0.01 eV on average (1%) and 0.08 at most, but on rutile TiO₂(110) the thickness moved it by up to 0.3 eV (12%).", "notes": ["The energies count from a single molecule, but its vapour can be largely dimers or larger clusters, from which it would bind less strongly."], "adsorption_energy_eV": {"r²SCAN+rVV10": -0.75, "rev-vdW-DF2": -0.74, "RPBE-D3": -0.83, "HSE06-D3": -1.07, "ωB97M-V": -0.9}, "agreement": "The 5 functionals agree on the sign. They span 0.33 eV, or 44% of r²SCAN+rVV10's value.", "log10_of_the_desorption_rate_per_s": {"about": "Only an estimate, which takes the binding energy for the barrier. Its prefactor of 1e16 per second is assumed, and could be off by two or three powers of ten. Each 0.1 eV of error in the energy is about another, and r²SCAN+rVV10 mostly binds too strongly, so the true rate is probably higher, and may lie outside the range. A reaction may come first.", "150 °C": {"r²SCAN+rVV10": 7, "range_over_the_functionals": [3, 7]}, "300 °C": {"r²SCAN+rVV10": 9, "range_over_the_functionals": [7, 9]}}, "in_r²SCAN+rVV10": {"geometry": {"about": "A bond here is a distance within 0.4 Å of the sum of two covalent radii, or 0.3 Å with H.", "binding": "No atom of it is within bonding distance of the surface, and it has no ordinary hydrogen bond.", "pair_that_comes_nearest_to_a_bond_ang": {"adsorbate Al to surface S": 2.97}, "height_of_its_lowest_Al_over_the_outermost_S_ang": 3.0, "largest_move_in_the_slab_but_for_H_ang": {"S": 0.03}, "shortest_distance_to_its_periodic_images_ang": 6.27}, "parts_of_the_energy_eV": {"straining_the_slab": 0.01, "straining_the_adsorbate": 0.07, "between_its_periodic_images_without_the_slab": 0.0, "joining_the_two_in_those_shapes": -0.83}, "rVV10's_term_within_the_whole_eV": -0.52, "bader_charges_e": {"net_on_the_adsorbate's_atoms": 0.01}, "dipole_of_the_free_adsorbate_debye": 0.01, "shift_of_the_vacuum_level_on_adsorption_eV": 0.11, "other_relaxed_structures": [{"binding": "No atom of it is within bonding distance of the surface, and it has no ordinary hydrogen bond.", "energy_from_the_same_zero_eV": -0.72}], "structure": {"about": "In Å, from the slab's nearest atom, with z along the outward normal.", "cell_ang": [[12.693, 0.0, 0.0], [-6.346, 10.992, 0.0], [0.0, 0.0, 24.0]], "adsorbate": ["Al -1.58 2.76 3.01", "C 0.58 0.73 3.34", "C -0.94 0.91 3.23", "H 0.88 -0.31 3.43", "H 1.10 1.14 2.46", "H 0.98 1.27 4.20", "H -1.41 0.54 4.15", "H -1.35 0.26 2.45", "C -0.91 5.65 3.34", "C -0.31 4.25 3.23", "H -1.57 5.73 4.21", "H -0.15 6.43 3.43", "H -1.52 5.90 2.47", "H 0.46 4.22 2.45", "H 0.25 4.02 4.15", "C -4.42 1.90 3.34", "C -3.51 3.13 3.23", "H -4.34 1.25 2.47", "H -4.16 1.29 4.21", "H -5.48 2.17 3.44", "H -3.59 3.73 4.15", "H -3.87 3.81 2.45"], "nearest_atoms_of_the_slab": ["S 0.00 0.00 0.00", "S 0.00 5.52 0.00", "S -4.78 2.76 0.00", "S -1.59 2.76 0.03", "S 1.59 2.76 0.01", "S -3.19 0.01 0.01", "S -3.18 5.51 0.01", "S 3.17 0.01 0.01", "S -1.59 8.26 0.01", "S -6.35 0.01 0.01", "S 3.17 5.51 0.01", "S -1.59 -2.74 0.01", "S -6.36 5.51 0.01"]}}, "orbital_levels_from_the_vacuum_eV": {"about": "A thin slab's edges differ from a thick crystal's, and may be those of either face. An empty level within 1.2 eV of the vacuum is left out.", "r²SCAN+rVV10": {"clean_slab_over_the_whole_zone": {"highest_filled": -6.16, "lowest_empty": -4.4}, "free_adsorbate": {"highest_filled": -5.91}, "clean_slab_on_the_mesh": {"highest_filled": -6.19, "lowest_empty": -4.34}, "with_the_adsorbate_on_the_mesh": {"highest_filled": -5.89, "lowest_empty": -4.45, "shares_of_those_on_the_adsorbate": [0.98, 0.0]}}, "HSE06": {"clean_slab_over_the_whole_zone": {"highest_filled": -6.38, "lowest_empty": -4.23}, "free_adsorbate": {"highest_filled": -6.54}, "clean_slab_on_the_mesh": {"highest_filled": -6.44, "lowest_empty": -4.16}, "with_the_adsorbate_on_the_mesh": {"highest_filled": -6.47, "lowest_empty": -4.31, "shares_of_those_on_the_adsorbate": [0.93, 0.0]}}}, "runs_below": "They are those on the slab with its adsorbate, and any that ran out of memory. The references' had like inputs, and are left out with their warnings. The first steps were stopped after six on purpose, which the DFT code can call a failure.", "run_times": ["relaxations with a learned potential, and not DFT (70 atoms): 38 s on one shared H100.", "search for poses with the learned potential PET-MAD-S 1.6.0 and D3 (70 atoms): 976 s on 16 vCPUs (AMD EPYC).", "r²SCAN+rVV10 first steps from several poses in the DFT code, 3 runs (70 atoms): 335 to 570 s each on 8 vCPUs (AMD EPYC).", "r²SCAN+rVV10 relaxation, 2 runs (70 atoms): 70 to 239 s each on 8 vCPUs (AMD EPYC).", "r²SCAN+rVV10 single point, 2 runs (70 atoms): 592 to 686 s each on 8 vCPUs (AMD EPYC).", "rev-vdW-DF2 and RPBE single points (70 atoms): 50 s on 8 vCPUs (AMD EPYC).", "HSE06 single point (70 atoms): 21 s on one H200.", "ωB97M-V single point (70 atoms): 44 s on one H200."]}